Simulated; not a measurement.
{"formula": "La2Au6Al3", "space_group": "R-3c", "property": "relaxed structure and formation energy", "method": {"name": "r²SCAN", "program": "our DFT code", "known_error": "On alloys and other crystals with few anions or none in our tests, it missed measured formation enthalpies by 0.05 eV per atom and volumes by 1.5% on average. Its competing phases and elements may have used any of our builds. Put on one zero, their energies agreed within 0.13 meV per atom in nine of ten, but about one magnetic run in fifty ended in another state."}, "notes": ["A learned potential took the relaxation's first steps, and DFT finished it. No distortion of lower symmetry was looked for, except any that an order of spins or orbitals brings, so the crystal may be unstable against one.", "The values with spin–orbit coupling rest on a further run, with no atom moved. All the others leave it out. In our tests on six compounds, our DFT code and VASP differed by 0.01 eV per atom on average in the coupling's effect on the formation energy.", "The hull is built from a list of measured and predicted phases of these elements, in the same method. Most of those were relaxed by a learned potential and then loosely by DFT, which in a few left the potential's cell as it was.", "In our tests the cohesive energies of 22 transition metals missed by 0.4 eV per atom on average, and a compound carries its elements' errors in proportion.", "The states at the Fermi level are averaged over about 0.1 eV.", "The formation energy is relative to double hcp La, fcc Au and fcc Al.", "Our list of phases has no other structure of this formula, so none was compared."], "structure": {"cell": {"a": 8.443, "c": 21.639}, "sites": [["La", "12c", 0, 0, 0.0911], ["Au", "36f", 0.0158, 0.3692, 0.3488], ["Al", "18e", 0.1907, 0, 0.25]], "relaxed_in": "r²SCAN", "before_relaxation": {"source": "a guess, made by putting other elements into another crystal's structure, and relaxing or resizing it with learned potentials", "space_group": "R-3c", "cell": {"a": 8.456, "c": 21.438}, "sites": [["La", "12c", 0, 0, 0.0943], ["Au", "36f", 0.01, 0.3638, 0.3494], ["Al", "18e", 0.19, 0, 0.25]]}}, "values": {"formation_energy_eV_per_atom": -0.79, "energy_above_hull_meV_per_atom": 0, "cohesive_energy_eV_per_atom": 4.35, "band_gap_eV": 0.0, "states_at_fermi_level_per_eV_per_atom": 0.5, "unenhanced_sommerfeld_coefficient_mJ_per_K2_per_mol_of_atoms": 1.18, "density_g_per_cm3": 11.49, "volume_Å3_per_atom": 20.24, "magnetic_order": "none", "formation_energy_with_spin_orbit_eV_per_atom": -0.817, "band_gap_with_spin_orbit_eV": 0.0, "states_at_fermi_level_with_spin_orbit_per_eV_per_atom": 0.49, "dimensions_of_bonding": 3, "is_polar": false, "nearest_neighbours_Å": {"Au–Al": 2.58, "La–Au": 3.25}, "neighbours": {"La": "12 Au at 3.25 to 3.63 Å, 6 Al (3 at 3.58 and 3 at 3.80 Å) and 1 La at 3.94 Å", "Au": "3 Al (1 at 2.58, 1 at 2.63 and 1 at 2.78 Å), 4 Au (2 at 2.89, 1 at 2.95 and 1 at 2.97 Å) and 4 La at 3.25 to 3.63 Å", "Al": "6 Au (2 at 2.58, 2 at 2.63 and 2 at 2.78 Å), 2 Al at 2.79 Å and 2 La at 3.58 Å"}, "lowest_mixture_of_other_formulas": [{"formula": "LaAu3Al2", "space_group": "Pnma", "share_of_atoms": 0.818, "formation_energy_eV_per_atom": -0.769, "structure_is_by_analogy": true}, {"formula": "LaAu3", "space_group": "P2_1/m", "share_of_atoms": 0.182, "formation_energy_eV_per_atom": -0.774, "structure_is_from": "our own calculations"}], "energy_above_that_mixture_meV_per_atom": -20}, "notes_on_the_results": {"notes": ["The relaxed crystal is itself among the listed phases, one built by analogy with a form of Eu₂Au₆Al₃.", "No lower state came from starting with parallel or opposed spins."]}, "run_times": {"relaxation_and_ground_state": ["The learned potential PET-MAD, first guess at the structure, which DFT may not use (22 atoms): 16 s on 4 vCPUs (AMD EPYC).", "Our DFT code, r²SCAN single point, 3 runs (22 atoms): from 21 s (98 k-points, light settings) to 47 s (3×3×3 k-mesh, spin-polarised) on 4 vCPUs (Intel Xeon), summing to 1.7 min.", "Our DFT code, r²SCAN single point, 9 runs: from 15 s (22 atoms, 108 k-points, spin-polarised, light settings) to 52 s (44 atoms, 54 k-points, spin-polarised, light settings) on 16 vCPUs (Intel Xeon), summing to 4.5 min.", "Our DFT code, r²SCAN relaxation (22 atoms, 108 k-points, 6 steps): 37 s on 16 vCPUs (Intel Xeon).", "Our DFT code, r²SCAN single point with band energies (22 atoms, 5×5×5 k-mesh, bands at 65 k-points): 37 s on 16 vCPUs (Intel Xeon).", "Our DFT code, r²SCAN single point with density of states (22 atoms, 50 k-points, 400-point k-mesh for the density of states): 25 s on 16 vCPUs (Intel Xeon).", "Our DFT code, r²SCAN+SOC single point with density of states (22 atoms, 50 k-points, 400-point k-mesh for the density of states): 98 s on 16 vCPUs (Intel Xeon).", "Together these used 2.2 vCPU-hours."]}}